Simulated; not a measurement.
{"series": "The residual resistivity of Rh (fcc) with Al on sites of Rh", "what_changes": "their number", "about": "These values are gathered from the members' own records, and the series may have further members that aren't given here. A pair of members is compared in the methods that have both. The methods disagree on it if two put it in opposite orders, each by more than any stated margin, and it's otherwise too close to tell if one is within that margin. Signs are counted likewise. A percentage is null where the mean size is within the margin. Agreement between methods doesn't show that they're right.", "quantities": [{"quantity": "the residual resistivity, in µΩ·cm", "methods_and_checks": ["The Kubo–Greenwood formula on plane-wave DFT in VASP, with our own extrapolation from an added scattering rate η to none, in three random supercells of about 200 sites, with their atoms at rest after relaxations by a learned potential and then PBEsol. The cells' scatter leaves a value unsure by several per cent or more, in all the methods alike, so close members' order is unsure. We didn't calculate whether a crystal would hold so much disorder. We compared about 680 of our results with about 3 defects for each 100 sites, in PBEsol, with the dilute limit by another method and program, which they needn't match exactly. In hosts with ample carriers, about 530 defects with no spin gave a median of 0.99 times that limit, with four fifths between 0.78 and 1.22 times, and all between 0.3 and 2.5. Another 70 weak scatterers, whose limit is under 5 µΩ·cm, gave 0.8 to 2.3 times, and 34 that were run with spin 0.2 to 1.9. In semimetals and other hosts with few carriers, 46 gave 0.1 to 3.3 times. That leaves out the cases that we call unresolved and ten whose guests lay in another place, and no larger amount was compared. The functionals share these errors, so their spread is no bound on them. This method narrowly passed its lab check on crystals. r²SCAN (or PBEsol, for three with moments) was off by a factor of 1.32 on average, where our limit for passing is 1.35, against the measured residual resistivities of 21 crystals with 2 to 26% of vacancies or solutes. It gave 0.6 to 1.3 times the measured value, but 3.5 times for one nitride whose perfect crystal is unstable. It put in the right order all ten pairs that differ only in amount, and whose measured values differ by over 20%. None had interstitials or exchanged atoms, and none was of NiAl, TiN, Ru, Mo, Rh or Ir."], "members": [{"member": "2.9 for each 100 of all its sites", "r²SCAN": 9.4, "PBEsol": 9.6, "LDA": 9.6}, {"member": "5.8 for each 100 of all its sites", "r²SCAN": 19.7, "PBEsol": 19.9, "LDA": 19.8}, {"member": "12.0 for each 100 of all its sites", "r²SCAN": 42.4, "PBEsol": 42.1, "LDA": 41.9}], "agreement": {"margin": 2.0, "all methods": {"on_each_member's_sign": {"agree": 3, "disagree": 0}, "on_each_pair's_order": {"agree": 3, "disagree": 0}}, "PBEsol against r²SCAN": {"on_each_member's_sign": {"agree": 3, "disagree": 0}, "on_each_pair's_order": {"agree": 3, "disagree": 0}, "mean_difference": 0.0333, "mean_absolute_difference_as_percent_of_the_mean_size": 1.0, "mean_absolute_difference_in_changes_between_members_as_percent_of_their_mean_size": 1.5}, "LDA against r²SCAN": {"on_each_member's_sign": {"agree": 3, "disagree": 0}, "on_each_pair's_order": {"agree": 3, "disagree": 0}, "mean_difference": -0.0667, "mean_absolute_difference_as_percent_of_the_mean_size": 1.1, "mean_absolute_difference_in_changes_between_members_as_percent_of_their_mean_size": 2.1}}}]}